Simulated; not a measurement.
{"formula": "Mg2FeMoO6", "space_group": "P1", "property": "band gap", "method": {"name": "HSE06, without phonons or spin–orbit coupling", "program": "dft", "known_error": "In our tests on 44 magnetic insulators of 3d metals, HSE06 missed the measured gap, mostly an edge of absorption, by 0.7 eV on average, and was usually too wide."}, "notes": ["Whether the gap is direct is judged in the zone of the magnetic cell, which is twice as large as the crystal's primitive cell and folds its bands.", "The remaining notes are on the crystal's structure and ground state.", "r²SCAN+U can choose the wrong magnetic order, or give one to a crystal that really has none."], "structure": {"cell": {"a": 5.14, "b": 5.152, "c": 5.476, "alpha": 117.19, "beta": 90.99, "gamma": 119.63}, "sites": [["Mg", "1a", 0, 0, 0], ["Mg", "1a", 0.4955, 0.993, 0.4919], ["Fe", "1a", 0.7792, 0.5619, 0.3486], ["Mo", "1a", 0.294, 0.5882, 0.8791], ["O", "1a", 0.1017, 0.7772, 0.1697], ["O", "1a", 0.1915, 0.7581, 0.6842], ["O", "1a", 0.3918, 0.4867, 0.1756], ["O", "1a", 0.5571, 0.4829, 0.6935], ["O", "1a", 0.6753, 0.0599, 0.1626], ["O", "1a", 0.9267, 0.1368, 0.6966]], "relaxed_in": "r²SCAN+U (U = 2.5 eV on Fe and 2.7 eV on Mo)", "starting_structure": "a calculated one from the Alexandria database"}, "values": {"band_gap_eV": 1.37, "gap_type": "indirect", "least_direct_gap_eV": 1.42, "sizes_of_the_largest_moments_within_atomic_spheres_μB": {"Fe": 3.35}}, "ground_state": {"method": "r²SCAN+U", "program": "dft", "energy_above_hull_meV_per_atom": 77, "band_gap_eV": 0.97, "magnetic_order": "antiferromagnetic"}, "run_times": {"this_property": ["HSE06 single point with band energies, 2 runs (20 atoms, 32 k-points, bands at 3 k-points, spin-polarised): 64 to 77 s each on 16 vCPUs (AMD EPYC).", "PBEsol+U single point, 2 runs (20 atoms, 12 k-points, spin-polarised): 11 to 13 s each on 4 vCPUs (AMD EPYC).", "PBEsol+U search for the lowest filling of the orbitals (20 atoms, 12 k-points, spin-polarised, light settings): 75 s on 4 vCPUs (AMD EPYC).", "Together these used 44 vCPU-minutes."]}}